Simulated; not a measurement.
{"formula": "(NH4)4P2O7", "space_group": "C2/c", "property": "spin–orbit splittings at the band edges", "method": {"name": "r²SCAN with spin–orbit coupling", "program": "dft", "known_error": "In our tests on 11 semiconductors with no atom heavier than tellurium, r²SCAN's split-off energies were typically 5% under the measured ones (in Carrier and Wei, arXiv:cond-mat/0403409), while its gaps are usually too narrow, and its spin splittings have had only one test against measurement (Sakano et al., arXiv:1205.3005)."}, "notes": ["The bands, and so the gap, were made self-consistent with spin–orbit coupling, with no atom moved.", "The crystal has an inversion, which with time reversal keeps every level twofold, so no band's spins are split.", "Coordinates of k are in the reciprocal axes of the conventional cell.", "The remaining notes are on the crystal's structure and ground state.", "In a crystal of molecules, the gap in r²SCAN+rVV10 was typically 35 to 45% narrower than by G₀W₀ in our tests."], "values": {"r²SCAN_gap_without_the_coupling_eV": 5.36, "r²SCAN_gap_with_the_coupling_eV": 5.36, "valence_top_at": "near k = (0.83, 0.33, 0.17)", "conduction_bottom_at": "Γ", "valence_spin_splitting_meV": 0, "valence_spin_splitting_coefficient_α_eV_Å": 0, "conduction_spin_splitting_meV": 0, "conduction_spin_splitting_coefficient_α_eV_Å": 0}, "structure": {"cell": {"a": 11.664, "b": 6.467, "c": 13.618, "beta": 104.81}, "sites": [["N", "8f", 0.07, 0.1816, 0.1011], ["N", "8f", 0.233, 0.3657, 0.621], ["H", "8f", 0.0164, 0.2943, 0.1188], ["H", "8f", 0.0388, 0.0372, 0.1167], ["H", "8f", 0.0597, 0.1914, 0.0226], ["H", "8f", 0.1589, 0.2006, 0.1389], ["H", "8f", 0.1861, 0.3179, 0.6716], ["H", "8f", 0.179, 0.4006, 0.55], ["H", "8f", 0.2101, 0.2541, 0.3872], ["H", "8f", 0.2214, 0.0005, 0.3499], ["P", "8f", 0.0922, 0.3557, 0.8477], ["O", "4e", 0, 0.5385, 0.25], ["O", "8f", 0.0238, 0.1992, 0.8933], ["O", "8f", 0.1311, 0.4579, 0.4164], ["O", "8f", 0.1904, 0.2585, 0.8082]], "relaxed_in": "r²SCAN+rVV10", "starting_structure": "a measured one from the Crystallography Open Database"}, "ground_state": {"method": "r²SCAN+rVV10", "program": "dft", "energy_above_hull_meV_per_atom": 0, "magnetic_order": "none"}, "notes_on_the_results": {"notes": ["Without the coupling, neither edge is a threefold level that lies clear of the other bands, so no split-off energy is given."]}, "run_times": {"this_property": ["r²SCAN single point, 2 runs (58 atoms): 6 s (24 k-points) and 10 s (100 k-points) on 16 vCPUs (AMD EPYC).", "r²SCAN single point with band energies, 2 runs (58 atoms, 24 k-points): 6 s (bands at 14 k-points) and 16 s (bands at 64 k-points) on 16 vCPUs (AMD EPYC).", "r²SCAN+SOC single point with band energies (58 atoms, 24 k-points, with a search for the band edges over many further k-points): 22 s on 16 vCPUs (AMD EPYC).", "Together these used 16 vCPU-minutes."]}}